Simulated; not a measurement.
{"film": "amorphous In–Ga–Zn oxide (In:Ga:Zn = 2:1:1)", "defect": "none", "method": "Plane-wave PAW DFT in VASP 6.6.1, with the potentials In_d, Ga_d_GW, Zn, O and H, at 450 eV, in a periodic amorphous cell of about 72 metal atoms, made self-consistent at the one k-point (¼, ¼, ¼). Each run begins with a rough one in PBEsol, which in a charged cell gives a BRMIX warning, as it starts from neutral atoms. Every run is a single point at a structure that r²SCAN relaxed in our DFT code, in a cell that a learned potential had quenched. The O K edge is the absorption of X-rays by one O's 1s electron, in the dipole approximation, as the mean of three polarisations. The cell is made self-consistent, without spin, with a whole 1s electron or half of one taken from that O and from the cell, in the meta-GGA r²SCAN or LAK. With that density held, the empty levels are found at four special k-points. A line's energy is its level, plus the cost in total energy of the whole hole in the same functional, plus one constant for each method, which puts crystalline ZnO's highest peak at 537.6 eV, the median of seven published spectra, which span 1.1 eV. Lines are Gaussians, 1 eV wide at half height, and there are no vibrations or excitations of a second electron. Everything is for 528 to 548 eV. The edge is where the cross-section first reaches 0.25 Mb, the mean energy is weighted by it, and a peak is a maximum that stands out by 3% of the highest. An initial-state shift is the depth of r²SCAN's 1s level with no hole, less the mean in the perfect cell. The O were drawn at random. In, Ga and Zn count as bonded to O within 2.65, 2.35 and 2.5 Å, and to H within 2.45, 2.2 and 2.25, and H to O within 1.3.", "film's_making": "The film is modelled by 8 cubic, periodic and stoichiometric cells of 171 atoms, with no surface and no hydrogen of their own. A learned potential cooled each from a melt, at 10 K/ps from 1,900 to 700 K, at no pressure. r²SCAN relaxed the cells to zero pressure, though a cube keeps a shear stress of about 1 GPa, and aged them: it put a vacancy (neutral, and +2) or a proton at each O, or a hydride beside each metal atom, relaxed, undid that and relaxed again, and kept any form that was over 0.04 eV lower with no O–O or metal–metal bond. A wider search can still find lower ones. A sputtered or ALD film isn't made so, and its structure may differ.", "known_errors": "At three sites in r²SCAN with a whole hole, a 3×3×3 mesh in place of the four k-points changed the cross-section by 1% on average, and moved the edge and peaks by at most 0.1 eV, though a faint peak can come or go. No larger cell was tried, and no second code has repeated a spectrum.", "lab_check": "Six measured peaks of crystalline β-Ga₂O₃, In₂O₃ and Mg(OH)₂ were compared with our nearest ones. On the scale that we had fixed beforehand, from the highest peaks of ZnO and MgO, r²SCAN's with a whole hole were 1.0 eV off on average, or 30% of the peaks' spacing, which misses our bar of 15%. That matched different peaks of MgO, so after seeing the spectra we set the scale here on ZnO alone. On it the miss is 0.5 eV (15%) with a whole hole in either functional, which is no fresh test. Half a hole does as well on the oxides, but gives no separate first peak in the hydroxide. The heights weren't checked, and we found no measured spectrum of a film like these or of a defect.", "series": "O K edges: perfect cells of amorphous In–Ga–Zn oxide (In:Ga:Zn = 2:1:1)", "cell": {"name": "cell 7", "atoms": "In36 Ga18 Zn18 O99", "side_Å": 13.11, "film's_density_g/cm³": 6.1}, "atoms": [{"O": "atom 116", "neighbours_(and_how_many_O_each_metal_has)": "Zn at 1.91 Å (3 O), Zn at 1.97 Å (4 O), In at 2.15 Å (5 O), Zn at 2.19 Å (5 O)", "initial-state_shift_in_r²SCAN_eV": 0.26, "cross-section_in_Mb_at_every_0.5_eV_from_528_eV": {"r²SCAN, whole hole": "0.00 0.00 0.00 0.00 0.00 0.01 0.04 0.10 0.26 0.54 0.91 1.16 1.09 1.02 1.00 0.85 0.67 0.57 0.58 0.66 0.70 0.65 0.54 0.49 0.51 0.48 0.45 0.47 0.51 0.51 0.47 0.41 0.36 0.33 0.34 0.32 0.28 0.26 0.28 0.31 0.32"}, "peaks_in_eV_(and_Mb)": {"r²SCAN, whole hole": "533.6 (1.17), 538.0 (0.70), 542.3 (0.51)", "r²SCAN, half a hole": "534.8 (1.14), 537.6 (0.84), 541.8 (0.62)", "LAK, whole hole": "533.4 (1.15), 537.8 (0.68), 542.1 (0.50)"}, "edge_eV": {"r²SCAN, whole hole": 531.98, "r²SCAN, half a hole": 531.95, "LAK, whole hole": 531.85}, "mean_energy_eV": {"r²SCAN, whole hole": 538.28, "r²SCAN, half a hole": 538.51, "LAK, whole hole": 538.19}}, {"O": "atom 152", "neighbours_(and_how_many_O_each_metal_has)": "Ga at 1.87 Å (4 O), Ga at 1.92 Å (4 O), In at 2.15 Å (6 O)", "initial-state_shift_in_r²SCAN_eV": 0.22, "cross-section_in_Mb_at_every_0.5_eV_from_528_eV": {"r²SCAN, whole hole": "0.00 0.00 0.00 0.00 0.00 0.00 0.02 0.07 0.19 0.40 0.74 1.10 1.15 1.06 0.98 0.79 0.66 0.62 0.61 0.63 0.68 0.76 0.81 0.79 0.72 0.62 0.51 0.43 0.40 0.37 0.33 0.31 0.30 0.28 0.29 0.29 0.28 0.27 0.28 0.32 0.34"}, "peaks_in_eV_(and_Mb)": {"r²SCAN, whole hole": "533.8 (1.17), 539.0 (0.81)", "r²SCAN, half a hole": "534.8 (1.24), 539.5 (1.02)", "LAK, whole hole": "533.8 (1.12), 539.0 (0.75)"}, "edge_eV": {"r²SCAN, whole hole": 532.17, "r²SCAN, half a hole": 532.25, "LAK, whole hole": 532.15}, "mean_energy_eV": {"r²SCAN, whole hole": 538.32, "r²SCAN, half a hole": 538.67, "LAK, whole hole": 538.28}}, {"O": "atom 130", "neighbours_(and_how_many_O_each_metal_has)": "Ga at 1.83 Å (4 O), In at 2.13 Å (5 O), In at 2.16 Å (5 O)", "initial-state_shift_in_r²SCAN_eV": -0.2, "cross-section_in_Mb_at_every_0.5_eV_from_528_eV": {"r²SCAN, whole hole": "0.00 0.00 0.00 0.00 0.00 0.01 0.05 0.14 0.28 0.49 0.77 1.00 0.97 0.72 0.61 0.81 1.01 0.90 0.76 0.76 0.78 0.77 0.71 0.60 0.53 0.49 0.43 0.36 0.30 0.28 0.29 0.32 0.31 0.33 0.40 0.44 0.41 0.35 0.34 0.36 0.34"}, "peaks_in_eV_(and_Mb)": {"r²SCAN, whole hole": "533.7 (1.03), 536.0 (1.02), 537.9 (0.78), 545.5 (0.44)", "r²SCAN, half a hole": "533.7 (0.91), 536.1 (1.14), 538.1 (1.02), 545.2 (0.50)", "LAK, whole hole": "533.6 (1.01), 535.9 (0.99), 537.8 (0.75), 545.5 (0.43)"}, "edge_eV": {"r²SCAN, whole hole": 531.9, "r²SCAN, half a hole": 531.9, "LAK, whole hole": 531.89}, "mean_energy_eV": {"r²SCAN, whole hole": 538.46, "r²SCAN, half a hole": 538.74, "LAK, whole hole": 538.45}}, {"O": "atom 97", "neighbours_(and_how_many_O_each_metal_has)": "Ga at 1.83 Å (4 O), Zn at 2.00 Å (4 O), Zn at 2.04 Å (4 O), In at 2.22 Å (5 O)", "initial-state_shift_in_r²SCAN_eV": 0.07, "cross-section_in_Mb_at_every_0.5_eV_from_528_eV": {"r²SCAN, whole hole": "0.00 0.00 0.00 0.00 0.00 0.00 0.02 0.05 0.12 0.24 0.45 0.74 0.86 0.86 0.85 0.78 0.79 0.88 1.08 1.21 1.05 0.79 0.62 0.54 0.53 0.55 0.59 0.61 0.56 0.48 0.44 0.41 0.41 0.41 0.34 0.29 0.28 0.29 0.29 0.29 0.30"}, "peaks_in_eV_(and_Mb)": {"r²SCAN, whole hole": "534.2 (0.86), 537.5 (1.21), 541.4 (0.61)", "r²SCAN, half a hole": "537.8 (1.28), 541.0 (0.80)", "LAK, whole hole": "534.0 (0.83), 537.3 (1.18), 541.4 (0.60)"}, "edge_eV": {"r²SCAN, whole hole": 532.55, "r²SCAN, half a hole": 532.49, "LAK, whole hole": 532.45}, "mean_energy_eV": {"r²SCAN, whole hole": 538.78, "r²SCAN, half a hole": 539.19, "LAK, whole hole": 538.74}}, {"O": "atom 119", "neighbours_(and_how_many_O_each_metal_has)": "Ga at 1.87 Å (4 O), Zn at 1.96 Å (4 O), In at 2.21 Å (6 O), In at 2.59 Å (6 O)", "initial-state_shift_in_r²SCAN_eV": 0.23, "cross-section_in_Mb_at_every_0.5_eV_from_528_eV": {"r²SCAN, whole hole": "0.00 0.00 0.00 0.00 0.00 0.00 0.02 0.08 0.22 0.50 0.86 1.02 1.03 0.98 0.79 0.64 0.70 0.82 0.83 0.79 0.78 0.85 0.78 0.63 0.52 0.42 0.37 0.35 0.33 0.35 0.36 0.34 0.33 0.34 0.35 0.35 0.34 0.34 0.36 0.38 0.37"}, "peaks_in_eV_(and_Mb)": {"r²SCAN, whole hole": "534.0 (1.03), 536.7 (0.84), 538.6 (0.86), 542.9 (0.36)", "r²SCAN, half a hole": "534.1 (1.05), 536.7 (0.97), 538.4 (1.01), 547.0 (0.43)", "LAK, whole hole": "533.5 (0.99), 536.5 (0.80), 538.5 (0.83)"}, "edge_eV": {"r²SCAN, whole hole": 532.08, "r²SCAN, half a hole": 531.99, "LAK, whole hole": 532.03}, "mean_energy_eV": {"r²SCAN, whole hole": 538.42, "r²SCAN, half a hole": 538.65, "LAK, whole hole": 538.39}}, {"O": "atom 102", "neighbours_(and_how_many_O_each_metal_has)": "In at 2.15 Å (5 O), In at 2.23 Å (5 O), In at 2.27 Å (6 O), In at 2.27 Å (6 O)", "initial-state_shift_in_r²SCAN_eV": 0.04, "cross-section_in_Mb_at_every_0.5_eV_from_528_eV": {"r²SCAN, whole hole": "0.00 0.00 0.00 0.00 0.01 0.04 0.13 0.38 0.72 1.03 1.12 0.82 0.53 0.45 0.53 0.67 0.76 0.77 0.68 0.60 0.63 0.69 0.69 0.65 0.60 0.55 0.48 0.39 0.34 0.32 0.34 0.35 0.34 0.33 0.31 0.31 0.32 0.35 0.38 0.39 0.37"}, "peaks_in_eV_(and_Mb)": {"r²SCAN, whole hole": "532.8 (1.14), 536.3 (0.77), 538.7 (0.70)", "r²SCAN, half a hole": "532.8 (1.23), 536.0 (0.90), 538.7 (0.87), 547.0 (0.44)", "LAK, whole hole": "532.8 (1.06), 536.1 (0.75), 538.8 (0.66), 547.2 (0.40)"}, "edge_eV": {"r²SCAN, whole hole": 531.28, "r²SCAN, half a hole": 531.08, "LAK, whole hole": 531.23}, "mean_energy_eV": {"r²SCAN, whole hole": 538.19, "r²SCAN, half a hole": 538.26, "LAK, whole hole": 538.2}}, {"O": "atom 170", "neighbours_(and_how_many_O_each_metal_has)": "Ga at 1.86 Å (4 O), Zn at 2.04 Å (5 O), In at 2.18 Å (6 O), In at 2.46 Å (6 O)", "initial-state_shift_in_r²SCAN_eV": -0.37, "cross-section_in_Mb_at_every_0.5_eV_from_528_eV": {"r²SCAN, whole hole": "0.00 0.00 0.00 0.00 0.00 0.02 0.07 0.16 0.28 0.41 0.55 0.70 0.75 0.75 0.86 0.88 0.91 1.00 1.04 1.07 1.07 0.88 0.71 0.61 0.51 0.45 0.41 0.38 0.37 0.36 0.35 0.33 0.31 0.32 0.33 0.30 0.26 0.25 0.26 0.28 0.30"}, "peaks_in_eV_(and_Mb)": {"r²SCAN, whole hole": "537.8 (1.09)", "r²SCAN, half a hole": "537.8 (1.42)", "LAK, whole hole": "537.7 (1.05)"}, "edge_eV": {"r²SCAN, whole hole": 531.89, "r²SCAN, half a hole": 531.78, "LAK, whole hole": 531.9}, "mean_energy_eV": {"r²SCAN, whole hole": 538.32, "r²SCAN, half a hole": 538.66, "LAK, whole hole": 538.3}}, {"O": "atom 120", "neighbours_(and_how_many_O_each_metal_has)": "In at 2.04 Å (4 O), Zn at 2.07 Å (4 O), In at 2.10 Å (6 O), In at 2.11 Å (6 O)", "initial-state_shift_in_r²SCAN_eV": 0.27, "cross-section_in_Mb_at_every_0.5_eV_from_528_eV": {"r²SCAN, whole hole": "0.00 0.00 0.00 0.00 0.00 0.01 0.06 0.18 0.41 0.64 0.80 0.80 0.66 0.57 0.61 0.79 0.91 0.92 0.88 0.71 0.62 0.62 0.61 0.61 0.58 0.50 0.47 0.46 0.43 0.43 0.41 0.37 0.36 0.38 0.40 0.40 0.38 0.37 0.39 0.37 0.35"}, "peaks_in_eV_(and_Mb)": {"r²SCAN, whole hole": "533.2 (0.83), 536.6 (0.92), 545.1 (0.40)", "r²SCAN, half a hole": "533.1 (0.88), 536.6 (1.06), 546.6 (0.47)", "LAK, whole hole": "533.1 (0.75), 536.4 (0.90), 545.1 (0.39)"}, "edge_eV": {"r²SCAN, whole hole": 531.68, "r²SCAN, half a hole": 531.56, "LAK, whole hole": 531.56}, "mean_energy_eV": {"r²SCAN, whole hole": 538.68, "r²SCAN, half a hole": 538.84, "LAK, whole hole": 538.66}}], "mean_spectrum_of_those_atoms": {"cross-section_in_Mb_at_every_0.5_eV_from_528_eV": {"r²SCAN, whole hole": "0.00 0.00 0.00 0.00 0.00 0.01 0.05 0.15 0.31 0.53 0.78 0.92 0.88 0.80 0.78 0.78 0.80 0.81 0.81 0.80 0.79 0.75 0.68 0.61 0.56 0.51 0.46 0.43 0.40 0.39 0.37 0.36 0.34 0.34 0.34 0.34 0.32 0.31 0.32 0.34 0.34", "r²SCAN, half a hole": "0.00 0.00 0.00 0.00 0.01 0.04 0.10 0.19 0.32 0.52 0.72 0.83 0.83 0.82 0.85 0.88 0.91 0.92 0.91 0.94 0.98 0.96 0.89 0.83 0.76 0.68 0.61 0.55 0.51 0.49 0.46 0.43 0.42 0.42 0.41 0.38 0.37 0.37 0.38 0.38 0.37", "LAK, whole hole": "0.00 0.00 0.00 0.00 0.00 0.02 0.06 0.16 0.33 0.54 0.78 0.89 0.85 0.78 0.76 0.77 0.79 0.79 0.78 0.78 0.75 0.71 0.64 0.58 0.54 0.49 0.45 0.42 0.40 0.38 0.37 0.35 0.33 0.34 0.34 0.33 0.31 0.31 0.32 0.33 0.33"}, "peaks_in_eV_(and_Mb)": {"r²SCAN, whole hole": "533.6 (0.92), 536.5 (0.81)", "r²SCAN, half a hole": "538.1 (0.98)", "LAK, whole hole": "533.5 (0.89), 536.2 (0.80)"}, "edge_eV": {"r²SCAN, whole hole": 531.84, "r²SCAN, half a hole": 531.76, "LAK, whole hole": 531.79}, "mean_energy_eV": {"r²SCAN, whole hole": 538.43, "r²SCAN, half a hole": 538.69, "LAK, whole hole": 538.4}}, "run_times": ["r²SCAN ground state, with core levels and field gradients, in VASP (171 atoms): 644 s on 16 vCPUs (Intel Xeon).", "r²SCAN single point with a core hole, and its absorption at that density, in VASP, 8 runs (171 atoms): 1,722 to 3,157 s each on 16 vCPUs (AMD EPYC, Intel Xeon).", "r²SCAN single point with half a core hole, and its absorption at that density, in VASP, 8 runs (171 atoms): 1,620 to 2,485 s each on 16 vCPUs (AMD EPYC, Intel Xeon).", "LAK single point with a core hole, and its absorption at that density, in VASP, 8 runs (171 atoms): 1,581 to 3,360 s each on 16 vCPUs (AMD EPYC, Intel Xeon).", "LAK ground state, with core levels and field gradients, in VASP (171 atoms): 830 s on 16 vCPUs (AMD EPYC)."]}